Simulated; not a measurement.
{"step": "CH3CH2I* → CH2CH2I* + H*", "covered_by": "CO*, 12 in the cell, or 10.7 a nm²", "face": "Mo(110)", "about": "Part of a network of reactions for the thermal atomic layer deposition of Mo on itself. The slab was cut from the crystal at rev-vdW-DF2's lattice (a = 3.149 Å), and is 6.7 Å thick, with its lowest 50% of atoms held. In rev-vdW-DF2's tests of this slab with Cl, CO and an adatom, a finer k-mesh than the energies' moved an energy of adsorption by up to 0.03 eV (1.5%), a wider cell (where the site was the same) by 0.02 eV (0.8%), and more held layers by 0.02 eV (0.9%), where the percentages are of those energies' mean size. ", "method": "Plane-wave PAW DFT in our DFT code. rev-vdW-DF2 made the structures and vibrations, from starts that learned potentials proposed, and r²SCAN+rVV10, optB88-vdW and RPBE are single points on those structures. optB88-vdW is close kin to rev-vdW-DF2, so their agreement shows little. RPBE has no dispersion, so it binds large fragments too weakly, to the slab and to each other. A star marks what is adsorbed. Energies are electronic, with no zero-point energy unless they say so. PET-MAD ran with D3 dispersion. The slab is Mo64, with its lowest 32 atoms held, in a cell of 1.12 nm² by 25 Å, with a dipole correction. Its k-mesh is 2×2 shifted for structures and 3×3 for energies, which are extrapolated from a Gaussian smearing of 0.2 eV. Each energy had a search for lower electronic states. rev-vdW-DF2's also tested for a magnet, and the other methods have spin only where it found one. In a bond or a structure the slab's atoms are marked (s) and the layer's (l), and z is from the slab's highest atom under the layer alone. Atoms count as bonded within 1.22 times the sum of their covalent radii plus 0.1 Å, and hollows of different stacking aren't told apart. Wavenumbers are with the slab held still, so by the reduced mass the stretch of a bond to one of its atoms is too low, by up to about half where that atom is much the lighter. The layer is held still too, so the stretch of a heavy atom's bond to one of its light atoms can be several times too low. The layer's copies are spectators, and whatever the equation names is added to them. Every structure has that same count, which stay whole on the slab but are arranged anew, and its energy is taken against the layer alone, as its own search arranged it, which needn't be the lowest way. What is added can squeeze the spectators into the rest of a small cell, which can cost more than on a wide face at this coverage. Only a metal atom that is added, bare or in a complex, may bond to spectators, and not if one of its ligands is their like. Any other bond to one counts as another species, and so as another step. Whether such a layer would form, or last at a process's temperature, isn't tested here. Each reactant and product is at its lowest found, in a cell of its own with the whole layer.", "the_layer_alone_in_rev-vdW-DF2": {"copies_by_their_bonds": {"C to 1 Mo": 8, "C to 3 Mo": 4}}, "search": "The learned potential PET-MAD began 18 scans and 40 guesses with the bonds half made, tried tops in 64 further arrangements of the spectators, and refined the lowest. DFT tried 2 of its lowest paths, and a lower one may exist. Moves between sites, of the spectators too, are taken to be faster than the step.", "known_errors": ["Against 15 barriers of small molecules on Ru, Rh, Ir and NiAl, derived from measurements (three are those of functionals that match molecular beams, one of them RPBE), the mean absolute error was 0.41 eV (46% of the mean size) in rev-vdW-DF2, 0.50 (55%) in r²SCAN+rVV10, 0.35 (39%) in optB88-vdW and 0.16 (18%) in RPBE. On average rev-vdW-DF2 put the 7 from the gas 0.56 eV (77%) too low, the 5 splittings on the surface 0.29 eV (31%) too low and the 3 recombinations 0.28 eV (22%) too high. In rev-vdW-DF2, 29 differences between them of over 0.2 eV (0.87 on average) were 58% off, and 86% had the right sign. So rev-vdW-DF2 missed our pass mark (0.2 eV and 25%, with differences under 50% off and 85% right in sign). RPBE met it. Trends between faces are barely tested. No measured case had a halogen, a precursor or a large ligand, or was on Mo or a silicide.", "That check is of clean faces. Among spectators only two values were checked, water's binding among O on Ru and CO's barrier to burning among O on Rh (with 0.44 of a layer, against the measured 0.5), and the mean absolute error was 0.18 eV (20% of the mean size) in rev-vdW-DF2, 0.33 (37%) in r²SCAN+rVV10, 0.18 (21%) in optB88-vdW and 0.27 (30%) in RPBE. These are too few for a pass.", "A lower arrangement may exist. A fragment that is no step's reactant has seldom had such a start.", "Of 161 random states and tops on covered faces, a search twice as long from another seed found one lower by over 0.1 eV for 29 (18%), by 1.12 eV at most, and only a higher one for 25. It found one for 1 of the 2 that had none.", "In 14 random cases with no spin in the narrower cells, VASP's r²SCAN+rVV10 gave the saddles' heights over their two ends within 0.008 eV of this program's on average (1.0% of their mean size), and 0.04 eV at worst."], "outcome": "The top is a saddle that was converged on DFT's forces, with a negative curvature along its mode. DFT relaxations from its two sides gave the structures before and after it. Those could stop at 0.05 eV/Å, so either may be a shelf and no true minimum.", "top_above_the_reactants_eV": {"covered": {"rev-vdW-DF2": 1.16, "r²SCAN+rVV10": 1.25, "optB88-vdW": 1.22, "RPBE": 1.79, "range": "0.63 eV, 46% of their mean size (0.09 eV without RPBE)"}}, "top_above_the_free_molecule_eV": {"covered": {"rev-vdW-DF2": 0.72, "r²SCAN+rVV10": 0.6, "optB88-vdW": 0.87, "RPBE": 3.06, "range": "2.46 eV, 187% of their mean size (0.27 eV without RPBE)", "signs": "agree"}}, "top_above_the_products_eV": {"covered": {"rev-vdW-DF2": 0.35, "r²SCAN+rVV10": 0.61, "optB88-vdW": 0.17, "RPBE": -0.07, "range": "0.68 eV, 227% of their mean size (0.44 eV without RPBE)"}}, "reaction_energy_eV": {"covered": {"rev-vdW-DF2": 0.81, "r²SCAN+rVV10": 0.64, "optB88-vdW": 1.05, "RPBE": 1.86, "range": "1.22 eV, 112% of their mean size (0.41 eV without RPBE)", "signs": "agree"}, "clean": {"rev-vdW-DF2": 0.33, "r²SCAN+rVV10": 0.28, "optB88-vdW": 0.39, "RPBE": 0.4}}, "rates": {"about": "By transition-state theory, at kT/h over the highest in free energy of the top and the two sides, with no tunnelling, diffusion or count of equivalent paths. Where two fragments meet, a constant is per site, and is to be multiplied by both coverages. The adsorbate's atoms vibrate harmonically on a rigid slab, with imaginary modes and those under 50 cm⁻¹ raised to that, which understates the entropy of what is loosely bound. They leave out the layer's own vibrations and the entropy of its arrangements.", "°C": [200, 300, 400], "forward": {"rev-vdW-DF2_zero_point_change_to_the_top_eV": -0.17, "rev-vdW-DF2_prefactor_over_the_top_at_300_°C_per_s": "1.2e+12", "log10_rate_constant_per_s": {"rev-vdW-DF2": [1.5, 3.4, 4.7], "r²SCAN+rVV10": [0.5, 2.6, 4.0], "optB88-vdW": [0.8, 2.8, 4.2], "RPBE": [-7.1, -3.9, -1.6], "range": [8.6, 7.3, 6.3], "range_without_RPBE": [1.0, 0.8, 0.7]}}, "backward": {"rev-vdW-DF2_zero_point_change_to_the_top_eV": -0.06, "rev-vdW-DF2_prefactor_over_the_top_at_300_°C_per_s": "4.4e+13", "log10_rate_constant_per_s": {"rev-vdW-DF2": [10.4, 11.1, 11.5], "r²SCAN+rVV10": [7.6, 8.7, 9.6], "optB88-vdW": [12.3, 12.7, 12.9], "RPBE": [13.0, 13.1, 13.1], "range": [5.4, 4.4, 3.5], "range_without_RPBE": [4.7, 4.0, 3.3]}}, "from_the_gas": {"about": "Of an ideal gas that is trapped at every collision, and then either leaves or takes this step, on 15 sites a nm². It assumes a free way to where the path begins, which may be a ready hole in the layer, so the real chance may be orders of magnitude lower.", "collisions_per_site_and_s_at_10_Pa": [6500.0, 5900.0, 5400.0], "log10_chance_per_collision_if_the_way_in_is_free": {"rev-vdW-DF2": [-11.6, -10.3, -9.4], "r²SCAN+rVV10": [-10.2, -9.2, -8.4], "optB88-vdW": [-13.2, -11.6, -10.5], "RPBE": [-38.4, -32.6, -28.5], "range": [28.2, 23.4, 20.1], "range_without_RPBE": [3.0, 2.4, 2.1]}}}, "in_rev-vdW-DF2": {"apart": {"CH3CH2I*": "I to 2 Mo", "CH2CH2I*": "C to 2 Mo; I to 3 Mo", "H*": "H to 3 Mo"}, "along_the_path": {"before": {"eV_against_the_top_on_the_structures_mesh": -0.61, "parting_C1–H4_Å": 1.11, "bonded": "I to 3 Mo"}, "top": {"eV_against_the_top_on_the_structures_mesh": 0.0, "parting_C1–H4_Å": 1.52, "bonded": "H to 1 Mo; I to 3 Mo"}, "after": {"eV_against_the_top_on_the_structures_mesh": -1.4, "parting_C1–H4_Å": 3.97, "bonded": "H to 3 Mo; I to 3 Mo"}}, "at_the_top": {"bonds_to_the_slab_Å": {"H4–Mo(s)": [2.16], "I8–Mo(s)": [2.71, 2.76, 2.9]}, "own_bonds_Å": {"C1–H2": 1.09, "C1–H3": 1.08, "C1–C5": 1.39, "C5–H6": 1.09, "C5–H7": 1.09}, "bader_charge_e": -0.05, "bader_charges_e": {"C1": -0.07, "H2": 0.11, "H3": 0.09, "H4": -0.14, "C5": -0.08, "H6": 0.07, "H7": 0.07, "I8": -0.09}, "work_function_eV": {"the_layer_alone": 6.63, "with_it": 5.97}, "wavenumbers_cm-1": "1080i 99 112 129 147 154 200 260 321 501 750 814 876 934 1080 1153 1241 1257 1405 1488 3043 3080 3137 3191", "to_the_nearest_spectators_Å": ["H3–O(l) 2.05", "H2–O(l) 2.07", "C1–O(l) 2.85"], "structure_Å": "C1 0.00 0.00 3.28; H2 1.00 -0.42 3.37; H3 -0.82 -0.71 3.23; H4 0.16 0.14 1.78; C5 -0.25 1.16 4.01; H6 -1.27 1.40 4.32; H7 0.57 1.71 4.46; I8 -0.48 3.16 2.20; Mo(s) -1.00 -0.11 -0.03; Mo(s) -1.93 2.47 -0.05; Mo(s) 0.81 2.41 -0.07; Mo(s) -0.18 5.04 0.01; O(l) -2.75 -1.23 2.77; O(l) 2.78 -1.32 2.83; O(l) 0.19 -2.84 3.08"}}, "notes": ["The clean face's top is no saddle.", "Past the top further bonds part, to give C2H4* + H* + I*, so the path doesn't end at the equation's products.", "Where a top lies below the reactants or the products, the barrier is only the rise to the higher of those.", "In RPBE the reactant lies above the free molecule at this structure, so barriers and rates from that state mean little there."], "doubts": ["Some of these results are doubtful; see the notes after them."], "notes_on_the_results": {"doubts": ["In rev-vdW-DF2 4 of 5 starts of CH2CH2I* on the clean face didn't stay as they were. The lowest of those became C2H4* + I*, 3.02 eV below the given state, which may be short-lived."]}, "run_times": ["a search for a fragment's layers with the learned potential PET-MAD (104 atoms): 2,762 s on 16 vCPUs (AMD EPYC).", "anneals by molecular dynamics, and relaxations with a learned potential, and not DFT (88 atoms): 91 s on one shared H100.", "relaxations with a learned potential, and not DFT (88 atoms): 1 s on one shared H100.", "rev-vdW-DF2 relaxation of a slab in our DFT code, 4 runs (88 atoms): 81 to 189 s each on 16 vCPUs (AMD EPYC).", "rev-vdW-DF2 single point on a slab in our DFT code, with a search for lower electronic states, 4 runs (88 to 96 atoms): 43 to 487 s each on 16 vCPUs (AMD EPYC, Intel Xeon).", "a search for a fragment's poses with the learned potential PET-MAD (72 atoms): 280 s on 16 vCPUs (AMD EPYC).", "a search for a step's saddles with the learned potential PET-MAD, 2 runs (72 to 96 atoms): 618 to 3,226 s each on 16 vCPUs (AMD EPYC, Intel Xeon).", "a search for a fragment's poses among spectators with the learned potential PET-MAD (96 atoms): 619 s on 16 vCPUs (Intel Xeon).", "rev-vdW-DF2 search for a saddle and its ends in our DFT code, with the learned potential PET-MAD choosing the steps (96 atoms): 1,185 s on 16 vCPUs (AMD EPYC).", "r²SCAN+rVV10 single point on a slab in our DFT code, with a search for lower electronic states, 2 runs (88 to 96 atoms): 164 to 214 s each on 16 vCPUs (AMD EPYC).", "optB88-vdW single point on a slab in our DFT code, with a search for lower electronic states, 2 runs (88 to 96 atoms): 65 to 100 s each on 16 vCPUs (AMD EPYC, Intel Xeon).", "RPBE single point on a slab in our DFT code, with a search for lower electronic states, 2 runs (88 to 96 atoms): 53 to 81 s each on 16 vCPUs (AMD EPYC, Intel Xeon).", "rev-vdW-DF2 force constants of an adsorbate by finite differences in our DFT code, 2 runs (96 atoms): 377 to 698 s each on 16 vCPUs (AMD EPYC, Intel Xeon)."]}